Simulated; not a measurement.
{"formula": "NaMnNpBr6", "space_group": "P-31c", "property": "band gap", "method": {"name": "HSE06, without phonons or spin–orbit coupling", "program": "dft", "known_error": "We have no test on such magnets, and in our tests on four magnetic dioxides of actinides HSE06 missed the measured gap by 0.3 eV on average."}, "notes": ["Whether the gap is direct is judged in the zone of the magnetic cell, which is twice as large as the crystal's primitive cell and folds its bands.", "Excitations within a partly filled d shell can absorb light far below this gap.", "Spin–orbit coupling, which is left out, splits a partly filled f shell, and may change this gap markedly.", "The remaining notes are on the crystal's structure and ground state.", "A partly filled 5f shell has several states in r²SCAN, and a calculation can end in one that is up to 0.1 eV per atom above the lowest, with another gap and another ranking of the magnetic orders.", "The ground state's moments on neptunium are the spins alone, without the orbital moments that spin–orbit coupling brings. The real moments on neptunium, and their order, may be quite different, or they may vanish.", "r²SCAN puts the filled 5f levels of neptunium too high and the empty ones too low, so the real gap may be much wider than r²SCAN's, as it was by 1.5 to 2 eV in our tests of three dioxides.", "r²SCAN+U+rVV10 can choose the wrong magnetic order, or give one to a crystal that really has none."], "caution": "Some of these results are doubtful; see the notes after them.", "structure": {"cell": {"a": 7.081, "c": 12.82}, "sites": [["Na", "2b", 0, 0, 0], ["Mn", "2c", "1/3", "2/3", 0.25], ["Np", "2d", "2/3", "1/3", 0.25], ["Br", "12i", 0.0217, 0.3594, 0.127]], "relaxed_in": "r²SCAN+U+rVV10 (U = 1.7 eV on Mn)", "starting_structure": "a calculated one from the Alexandria database"}, "values": {"band_gap_eV": 3.8, "gap_type": "direct", "least_direct_gap_eV": 3.8, "band_gap_with_spin_orbit_eV": null, "sizes_of_the_largest_moments_within_atomic_spheres_μB": {"Mn": 4.56, "Np": 3.77}}, "ground_state": {"method": "r²SCAN+U+rVV10", "program": "dft", "energy_above_hull_meV_per_atom": 49, "band_gap_eV": 1.92, "band_gap_with_spin_orbit_eV": 1.83, "magnetic_order": "antiferromagnetic"}, "notes_on_the_results": {"notes": ["HSE06's state is the lower of two that were found with the d or f orbitals filled differently, by 5 meV per atom.", "HSE06 with spin–orbit coupling isn't set up here for magnets. The change that the coupling makes in r²SCAN+U+rVV10 would leave a gap of 3.70 eV, but what it does to this partly filled shell there needn't hold in HSE06.", "The remaining notes are on the crystal's structure and ground state.", "In its magnetic order, a distortion strains the crystal by up to 0.4% and shifts atoms by up to 0.02 Å, which is averaged out in the structure that is given."]}, "run_times": {"this_property": ["HSE06 single point with band energies, 2 runs (36 atoms, 6 k-points, bands at 6 k-points, spin-polarised): 20 to 23 min each on 32 vCPUs (Intel Xeon).", "PBEsol+U single point, 2 runs (36 atoms, 2 k-points, spin-polarised): 31 to 79 s each on 4 vCPUs (Intel Xeon).", "PBEsol+U single point (36 atoms, 2 k-points, spin-polarised): 72 s on 16 vCPUs (Intel Xeon).", "PBEsol+U search for the lowest filling of the orbitals (36 atoms, 2 k-points, spin-polarised, light settings): 3.0 min on 4 vCPUs (Intel Xeon).", "Together these used 24 vCPU-hours."]}}